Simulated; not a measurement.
{"formula": "Ca3Pd7Zn2", "space_group": "R-3m", "property": "relaxed structure and formation energy", "method": {"name": "r²SCAN", "program": "dft", "known_error": "On alloys and other crystals with few anions or none in our tests, it missed measured formation enthalpies by 0.05 eV per atom and volumes by 1.5% on average. Its competing phases and elements may have used any of our builds. Put on one zero, their energies agreed within 0.13 meV per atom in nine of ten, but about one magnetic run in fifty ended in another state."}, "notes": ["A learned potential took the relaxation's first steps, and DFT finished it. No distortion of lower symmetry was looked for, except any that an order of spins or orbitals brings, so the crystal may be unstable against one.", "The hull is built from a list of measured and predicted phases of these elements, in the same method. Most of those were relaxed by a learned potential and then loosely by DFT, which in a few left the potential's cell as it was.", "In our tests the cohesive energies of 22 transition metals missed by 0.4 eV per atom on average, and a compound carries its elements' errors in proportion.", "The states at the Fermi level are averaged over about 0.1 eV.", "A label such as Ca1 counts that element's sites, in the structure's order.", "The formation energy is relative to fcc Ca, fcc Pd (ferromagnetic in r²SCAN, unlike the real metal; the moments lower that metal by about 10 meV per Pd atom) and hcp Zn.", "Our list of phases has no other structure of this formula, so none was compared."], "values": {"formation_energy_eV_per_atom": -0.69, "energy_above_hull_meV_per_atom": 0, "cohesive_energy_eV_per_atom": 3.85, "band_gap_eV": 0.0, "states_at_fermi_level_per_eV_per_atom": 0.36, "unenhanced_sommerfeld_coefficient_mJ_per_K2_per_mol_of_atoms": 0.84, "density_g_per_cm3": 7.57, "volume_Å3_per_atom": 18.21, "magnetic_order": "none", "dimensions_of_bonding": 3, "is_polar": false, "nearest_neighbours_Å": {"Pd–Zn": 2.55, "Pd–Pd": 2.71, "Ca–Pd": 3.14, "Ca–Zn": 3.17}, "neighbours": {"Ca1": "6 Zn at 3.17 Å, 12 Pd at 3.39 Å and 2 Ca at 3.52 Å", "Ca2": "12 Pd (6 at 3.14, 3 at 3.24 and 3 at 3.26 Å) and 4 Ca (3 at 3.44 and 1 at 3.52 Å)", "Pd1": "6 Pd at 2.71 Å and 6 Ca at 3.24 Å [icosahedron]", "Pd2": "2 Zn at 2.55 Å, 5 Pd (1 at 2.71, 2 at 2.73 and 2 at 2.76 Å) and 5 Ca (2 at 3.14, 1 at 3.26 and 2 at 3.39 Å) [icosahedron]", "Zn": "6 Pd at 2.55 Å, 3 Ca at 3.17 Å and 3 Zn at 3.17 Å"}, "lowest_mixture_of_other_formulas": [{"formula": "CaPd2", "space_group": "Fd-3m", "share_of_atoms": 0.5, "formation_energy_eV_per_atom": -0.716, "structure_is_from": "the Materials Project"}, {"formula": "PdZn", "space_group": "P4/mmm", "share_of_atoms": 0.25, "formation_energy_eV_per_atom": -0.596, "structure_is_from": "the Materials Project"}, {"formula": "Ca2Pd3Zn", "space_group": "R-3m", "share_of_atoms": 0.25, "formation_energy_eV_per_atom": -0.733, "structure_is_from": "Alexandria"}], "energy_above_that_mixture_meV_per_atom": 0}, "structure": {"cell": {"a": 5.491, "c": 25.113}, "sites": [["Ca", "3a", 0, 0, 0], ["Ca", "6c", 0, 0, 0.1403], ["Pd", "3b", 0, 0, 0.5], ["Pd", "18h", 0.1658, 0.8342, 0.254], ["Zn", "6c", 0, 0, 0.3335]], "relaxed_in": "r²SCAN", "before_relaxation": {"source": "a guess, made by putting other elements into another crystal's structure, and relaxing or resizing it with learned potentials", "space_group": "R-3m", "cell": {"a": 5.496, "c": 25.108}, "sites": [["Ca", "3a", 0, 0, 0], ["Ca", "6c", 0, 0, 0.1403], ["Pd", "3b", 0, 0, 0.5], ["Pd", "18h", 0.1653, 0.8347, 0.2542], ["Zn", "6c", 0, 0, 0.3338]]}}, "notes_on_the_results": {"notes": ["The relaxed crystal is itself among the listed phases, one built by analogy with a form of Ca₃Pd₇Au₂.", "No lower state came from starting with parallel spins."]}, "run_times": {"relaxation_and_ground_state": ["The learned potential PET-MAD, first guess at the structure, which DFT may not use (12 atoms): 9 s on 4 vCPUs (Intel Xeon).", "r²SCAN single point, 5 runs (12 atoms): from 10 s (196 k-points, light settings) to 21 s (500 k-points) on 4 vCPUs (AMD EPYC), summing to 82 s.", "r²SCAN relaxation, 2 runs (12 atoms, 4 steps): 11 s (196 k-points) and 14 s (500 k-points) on 16 vCPUs (AMD EPYC).", "r²SCAN single point with band energies (12 atoms, 196 k-points, bands at 150 k-points): 16 s on 16 vCPUs (AMD EPYC).", "Together these used 17 vCPU-minutes."]}}